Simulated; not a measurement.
{"formula": "Ba2CoN2", "space_group": "I4/mmm", "property": "altermagnetism and spin splitting", "method": {"name": "r²SCAN", "program": "dft", "known_error": "Its classing of a given order agreed with a second analysis for all 137 antiferromagnets in our tests, so it is as sure as the calculated order and structure."}, "notes": ["These values belong to the calculated collinear order, which may well not be the real one, and another order would have others.", "In the calculated order, spins are opposed in half of the Co–Co pairs at 4.11 Å and in all at 5.81 Å. The real crystal's pattern can be another.", "The remaining notes are on the crystal's structure and ground state.", "r²SCAN can choose the wrong magnetic order, or give one to a crystal that really has none."], "caution": "The crystal's structure or ground state is in some doubt; see the notes after the results.", "structure": {"cell": {"a": 4.109, "c": 13.037}, "sites": [["Ba", "4e", 0, 0, 0.3503], ["Co", "2a", 0, 0, 0], ["N", "4e", 0, 0, 0.1355]], "relaxed_in": "r²SCAN", "starting_structure": "a calculated one from the Materials Project"}, "values": {"is_altermagnet": false, "largest_spin_moment_within_a_sphere_μB": 2.03}, "ground_state": {"method": "r²SCAN", "program": "dft", "energy_above_hull_meV_per_atom": 23, "magnetic_order": "antiferromagnetic"}, "notes_on_the_results": {"notes": ["It isn't an altermagnet, since a translation takes one spin's atoms to the other's, which makes the two spins' bands the same at every k-point.", "The remaining notes are on the crystal's structure and ground state.", "Without a U, the gap in r²SCAN of a compound with moments on an open d shell can be several times too narrow."]}}